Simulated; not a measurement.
{"formula": "Y2RhB10", "space_group": "Pbam", "property": "optical response and colour of a metal", "method": {"name": "r²SCAN", "program": "dft", "known_error": "In our tests on 21 metals, its reflectance near 633 nm missed the measured one by 4 percentage points in the median, but by 19 to 28 in copper, TiN and AuAl₂, and in an earlier test by 38 in VN."}, "notes": ["The spectrum is that of independent particles, without local fields or spin–orbit coupling. The free electrons' damping isn't calculated, but taken as 0.1 eV. The transitions between bands are smeared by 0.1 eV, and their lifetimes, which would smooth peaks and dips, are left out.", "A reflectance is a flat surface's at normal incidence, and the colour is that of its mirror reflection in daylight. They and ε are means over polarisations. The film is free-standing and has that mean ε, and the sunlight is AM1.5G. The sphere is far smaller than the wavelength, and a value for a range is a mean over photon energy.", "The lowest plasmon is taken as the first energy at which ε₁ rises through zero with an ε₂ under 2, or under 5 if that zero is sharp. The strongest peak of energy loss can lie far higher. Over 8 eV ε₁ often grazes zero, so the plasmon can be many eV wide, and another zero could have counted. Its energy hasn't been tested against measurement."], "values": {"unscreened_plasma_energy_of_free_electrons_eV": 3.27, "least_unscreened_plasma_energy_over_polarisations_eV": 2.78, "polarisation_of_plasmon_and_onset": "along c", "lowest_plasmon_eV": 18.68, "interband_onset_eV": null, "reflectance_percent": {"450 nm": 38, "550 nm": 40, "633 nm": 39, "650 nm": 39}, "permittivity_at_633_nm": {"ε1": 8.5, "ε2": 12}, "interband_ε2": {"0.5 eV": 17, "0.75 eV": 13, "1 eV": 12, "1.25 eV": 9.7, "1.5 eV": 11, "2 eV": 12, "3 eV": 11, "5 eV": 8.8}, "colour_CIELAB": {"L*": 69, "a*": 0, "b*": 2, "C*": 2}, "sunlight_absorbed_by_an_opaque_piece_percent": 58, "daylight_through_a_10_nm_film_percent": 35, "width_of_hyperbolic_range_eV": 0.0, "absorption_of_a_small_sphere_in_water_um2_per_um3": {"400 to 700 nm": 13, "700 to 1350 nm": 7.5}, "mean_interband_ε2_from_800_to_2500_nm": 12}, "structure": {"cell": {"a": 5.66, "b": 11.291, "c": 4.155}, "sites": [["Y", "4g", 0.2017, 0.3643, 0], ["Rh", "2b", 0, 0, 0.5], ["B", "4h", 0.0537, 0.1924, 0.5], ["B", "4h", 0.1194, 0.5424, 0.5], ["B", "4h", 0.1385, 0.6975, 0.5], ["B", "8i", 0.2183, 0.1186, 0.1988]], "relaxed_in": "r²SCAN", "starting_structure": "a calculated one from the Alexandria database"}, "ground_state": {"method": "r²SCAN", "program": "dft", "energy_above_hull_meV_per_atom": 0, "magnetic_order": "none"}, "notes_on_the_results": {"notes": ["The free electrons' plasma energy is 3.27 eV (2.8 along a, 2.9 along b and 4.0 along c). The plasmon is given for light polarised along c, where the crystal conducts best. That polarisation's ε₁ first rises through zero at 1.25 eV, but with an ε₂ of 7.7 that is too damped to count as a plasmon. The lowest zero that is sharp, or has little loss, is the plasmon at 18.68 eV.", "Up to 8 eV, the mean ε₂ of the transitions between bands has a local peak of 13 at 2.1 eV. For light polarised along c, the ε₂ of the transitions between bands is already over 1 at 0.3 eV, the lowest energy that is looked at, so no onset is given. A clear window, in which it stays under 1 just above the plasmon, is looked for only where the plasmon lies under 5 eV.", "At 633 nm, by axis, ε is 9.9 + 15i along a, 9.2 + 12i along b and 6.6 + 8.8i along c. Depending on the polarisation, it reflects 44% along a, 40% along b and 34% along c, a contrast of 10 points.", "Between 0.5 and 5 eV, a small sphere of it in water absorbs with its most prominent peak at 1.20 eV, where its cross-section for each volume is 8.4 μm² per μm³ and ε is −1.0 + 8.1i for the polarisation that absorbs most. By 5 eV that cross-section has risen further, to 39. The sphere's plasmon needs ε₁ near −3.5 and a small ε₂.", "From 6.38 eV to 7.97 eV, ε₁ is negative for one polarisation and positive for another, and that is the widest of several such stretches. But to count as hyperbolic it has to be larger in size than ε₂ in both, and no such range is 0.05 eV wide. Within that stretch it comes nearest at 6.96 eV, where ε is −0.79 + 6.5i along a, 0.17 + 6.3i along b and 1.8 + 7.2i along c."]}, "run_times": {"this_property": ["r²SCAN single point with independent-particle optics (26 atoms, 216 k-points, 119 empty bands, k·p interpolation between the k-points): 9.7 min on 16 vCPUs (AMD EPYC)."]}}